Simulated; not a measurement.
{"formula": "CsBeAsO4", "space_group": "Pna2_1", "property": "spin–orbit splittings at the band edges", "method": {"name": "r²SCAN with spin–orbit coupling", "program": "dft", "known_error": "In our tests on 11 semiconductors with no atom heavier than tellurium, r²SCAN's split-off energies were typically 5% under the measured ones (in Carrier and Wei, arXiv:cond-mat/0403409), while its gaps are usually too narrow, and its spin splittings have had only one test against measurement (Sakano et al., arXiv:1205.3005)."}, "notes": ["The bands, and so the gap, were made self-consistent with spin–orbit coupling, with no atom moved.", "The remaining notes are on the crystal's structure and ground state.", "The gap in r²SCAN is typically 20 to 30% too narrow, by our tests."], "values": {"r²SCAN_gap_without_the_coupling_eV": 4.99, "r²SCAN_gap_with_the_coupling_eV": 4.99, "valence_top_at": "Γ", "conduction_bottom_at": "Γ", "valence_spin_splitting_meV": 0, "valence_spin_splitting_coefficient_α_eV_Å": "under 0.05", "conduction_spin_splitting_meV": 0, "conduction_spin_splitting_coefficient_α_eV_Å": "under 0.05"}, "structure": {"cell": {"a": 9.412, "b": 8.846, "c": 5.167}, "sites": [["Cs", "4a", 0.0061, 0.1826, 0], ["Be", "4a", 0.1706, 0.405, 0.4993], ["As", "4a", 0.1742, 0.5858, 0.9977], ["O", "4a", -0.0001, 0.6225, 0.9823], ["O", "4a", 0.2228, 0.4464, 0.7921], ["O", "4a", 0.2239, 0.538, 0.3003], ["O", "4a", 0.2416, 0.2445, 0.4081]], "relaxed_in": "r²SCAN", "starting_structure": "a measured one from the Crystallography Open Database"}, "ground_state": {"method": "r²SCAN", "program": "dft", "energy_above_hull_meV_per_atom": 0, "magnetic_order": "none"}, "notes_on_the_results": {"notes": ["Without the coupling, neither edge is a threefold level that lies clear of the other bands, so no split-off energy is given.", "Spins at the valence edge: the band's two branches lie within 1 meV of each other. Near Γ they have no splitting that is linear in k, or one with a coefficient under 0.05 eV Å. The fit gives about 0.029, which is too small to be resolved here.", "Spins at the conduction edge: the band's two branches lie within 1 meV of each other. Near Γ they have no splitting that is linear in k, or one with a coefficient under 0.05 eV Å. The fit gives about 0.005, which is too small to be resolved here."]}, "run_times": {"this_property": ["r²SCAN+SOC single point with band energies (28 atoms, 24 k-points, with a search for the band edges over many further k-points): 2.3 min on 16 vCPUs (AMD EPYC)."]}}